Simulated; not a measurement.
{"formula": "TlBr", "space_group": "Pm-3m", "property": "the elastic constants, and the bulk, shear and Young's moduli", "method": {"name": "small strains, starting from the crystal as relaxed in revTPSS", "program": "VASP 6.6.1", "run_in": "revTPSS", "as_run": ["VASP strained the relaxed crystal, in revTPSS."], "in_general": "The cell is strained slightly along each independent direction, its atoms are relaxed, and the elastic constants are read from the stresses, in the ground state's own method and magnetic order. The moduli are Hill's means for a dense polycrystal at 0 K. They say how a perfect crystal gives at first, and nothing of when it yields or breaks. Our DFT code, VASP or ABINIT gives the forces and stresses, and our own scripts fit the constants to them. Outside our DFT code they also relax the atoms, and they correct VASP's stress for its cutoff."}, "notes": ["VASP strained the relaxed crystal, in revTPSS."], "values": {"bulk_modulus_in_GPa": 24, "shear_modulus_in_GPa": 12, "Young's_modulus_in_GPa": 30}, "structure": {"cell": {"a": 3.96}, "sites": [["Tl", "1a", 0, 0, 0], ["Br", "1b", 0.5, 0.5, 0.5]], "relaxed_in": "revTPSS", "starting_structure": "a measured one from the Crystallography Open Database"}, "notes_on_the_results": {"notes": ["Elastic constants in GPa (atoms relaxed under strains of about 1%): C₁₁ = 40.4, C₁₂ = 15.8, C₄₄ = 11.2.", "A polycrystal, by Hill's mean: bulk modulus 24.0 GPa, shear modulus 11.6 GPa, Young's modulus 30.0 GPa, Poisson's ratio 0.29."]}, "run_times": {"this_calculation": ["The learned potential PET-OMat, finite-difference Hessian to precondition DFT's relaxation, 2 runs (2 atoms): 1 s each on 4 vCPUs (AMD EPYC).", "VASP, revTPSS relaxation in a fixed cell for the elastic constants, 2 runs (2 atoms, 250 k-points, 1 step): 21 to 23 s each on 4 vCPUs (Intel Xeon).", "Together these used 3.1 vCPU-minutes."]}}